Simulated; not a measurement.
{"formula": "Ni3Pt", "space_group": "Imm2", "property": "magnetic moments under pressure", "method": {"name": "r²SCAN, from cells of slightly less and more volume with the shape and atoms relaxed, at 0 K", "program": "dft", "known_error": "In our tests of r²SCAN on three strongly magnetic metals, the net moment's fall with pressure was within 12% of the measured one in two of them, but three times too small in YFe₂, and in 29 crystals whose d ln m/d ln V was 1 or more, another meta-GGA found no magnetic order in half, and typically differed by a factor of two in the rest."}, "notes": ["The values leave out spin–orbit coupling.", "The remaining notes are on the crystal's structure and ground state.", "r²SCAN can give a metal moments that are too large, or that the real one lacks, and can choose the wrong order."], "caution": "Some of these results are doubtful; see the notes after them.", "values": {"log_moment_slope_with_log_volume": 0.85, "hydrostatic_bulk_modulus_GPa": 207}, "structure": {"cell": {"a": 2.629, "b": 8.329, "c": 4.389}, "sites": [["Ni", "2a", 0, 0, 0], ["Ni", "4d", 0, 0.2542, 0.341], ["Pt", "2b", 0, 0.5, 0.9959]], "relaxed_in": "r²SCAN", "starting_structure": "a calculated one from the Alexandria database"}, "ground_state": {"method": "r²SCAN", "program": "dft", "energy_above_hull_meV_per_atom": 74, "magnetic_order": "ferromagnetic"}, "notes_on_the_results": {"notes": ["With 2% less and more volume (steps of 0.02 in ln V), and the shape and atoms relaxed, in the same magnetic order, the pressure changes by +4.35 and −3.93 GPa, which is a bulk modulus of 207 GPa. Each 1% of volume changes a by 0.23%, b by 0.40% and c by 0.37%.", "The integral of the spin density's size, which is 0.80 μB per atom, changes by −1.72% when squeezed and by +1.67% when stretched, so d ln m/d ln V is 0.85. The net moment changes by −0.037 and +0.036 μB per formula unit.", "Its elastic constants didn't settle whether the structure is mechanically stable, and these results are for it with its symmetry kept.", "The remaining notes are on the crystal's structure and ground state.", "The crystal lies 74 meV per atom above another structure of this formula, one from the Materials Project in space group Pm-3m."]}, "run_times": {"this_property": ["r²SCAN relaxation in a fixed cell, 8 runs (4 atoms, 5,184 k-points, spin-polarised): from 24 s (1 step) to 59 s (3 steps) on 16 vCPUs, summing to 5.8 min."]}}